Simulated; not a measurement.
{"formula": "LiGaBr3", "space_group": "P2_1/m", "property": "lattice thermal conductivity", "of": {"temperature_K": 300}, "method": {"name": "the phonons' Boltzmann equation with three-phonon, four-phonon and isotope scattering, and wave-like tunnelling between branches, on forces from r²SCAN+rVV10", "program": "The DFT code, phono3py 4.13 and FourPhonon 1.3, with our own scripts for the force constants", "known_error": "In our tests near 300 K, some in PBEsol, crystals that were too anharmonic for this method or had imaginary modes came out at 0.3 to 4 times the measured value."}, "notes": ["The crystal is taken as perfectly ordered, and any mixing of its elements on one kind of site, as in a solid solution, would usually lower the conductivity, and greatly if their masses differ widely.", "An element's sites are numbered in the order in which the structure lists them.", "Wavevectors q are in the reciprocal axes of the conventional cell.", "The remaining notes are on the crystal's structure and ground state.", "The gap of a halide in r²SCAN+rVV10 is typically 25 to 35% too narrow, by our tests."], "caution": "Some of these results are doubtful; see the notes after them.", "structure": {"cell": {"a": 6.504, "b": 10.339, "c": 7.876, "beta": 92.88}, "sites": [["Li", "2a", 0, 0, 0], ["Li", "2d", 0.5, 0, 0.5], ["Ga", "2e", 0.0242, 0.25, 0.539], ["Ga", "2e", 0.1361, 0.25, 0.254], ["Br", "2e", 0.6597, 0.25, 0.5697], ["Br", "2e", 0.8625, 0.25, 0.0388], ["Br", "4f", 0.1695, 0.0669, 0.6917], ["Br", "4f", 0.3425, 0.069, 0.1802]], "relaxed_in": "r²SCAN+rVV10", "starting_structure": "a calculated one from the Materials Project"}, "values": {"conductivity_W_per_m_K": null}, "ground_state": {"method": "r²SCAN+rVV10", "program": "dft", "energy_above_hull_meV_per_atom": 0, "magnetic_order": "none"}, "notes_on_the_results": {"notes": ["The conductivity isn't settled, since at 300 K the calculated widths of its phonons are on average 15.8% of their frequencies, counting none as over 100%, and we trust this perturbation theory only up to 8%. Without four-phonon scattering, whose calculated rates are unsure once they are so high, the mean width would be 10.1%. The fitted force constants give no imaginary phonon.", "The solution itself came to 0.52 W/(m K), as a mean over directions. That and the figures below may be far off, and count as no values. In our tests, crystals that were too anharmonic mostly came out at 0.4 to 0.9 times their measured conductivities, but CuI at 4 times. The force constants were fitted to the forces in 70 randomly displaced supercells, with Born charges found by perturbation theory with r²SCAN.", "By direction, the solution came to 0.49 W/(m K) along a, 0.57 along b and 0.49 along c, and its principal values are 0.46, 0.53 and 0.57. The lowest lies 42° from a.", "The heat capacity is 1.49 MJ/(m³ K). In displacements as large as classical thermal motion's, the cubic forces are 23% of the harmonic ones. The strongest bonds set that figure, which says little of a loosely held atom. Over all the modes, most of which carry little heat, the phonons' widths are on average 15.8% of their frequencies, and would be 10.1% without four-phonon scattering. Four-phonon collisions make 13% of the scattering of those that carry the heat.", "Half of the heat is carried by phonons below 25 cm⁻¹, and nine tenths below 66, in a spectrum that reaches 316. Half is carried by free paths of over 8.7 nm, in modes that hold 0.72% of the heat capacity. Half is carried by phonons that are faster than 1.5 km/s, and half by those that live longer than 5.2 ps. These medians follow whichever modes still carry the heat, so more scattering can raise them.", "By frequency, 34% of the heat is carried below 20 cm⁻¹, and from there, in steps of 10 cm⁻¹, the shares are 28, 17, 6, 4, 2, 2, 2 and 1%, with 5% above 100. By branch, counted from the lowest at each wavevector, the first 6 carry 24, 27, 25, 4, 3 and 1%, and the other 54 together 16%.", "These are the 8 modes with the largest shares of the heat on this mesh of 315 wavevectors, each with its number of equivalent wavevectors, its frequency, speed and lifetime, and their joint share: branch 3 at q = (1/9, 0, 0), ×2, 17 cm⁻¹, 2.8 km/s, 20 ps, 4.4%; branch 3 at q = (0, 0, 1/7), ×2, 17 cm⁻¹, 2.8 km/s, 12 ps, 2.7%; branch 3 at q = (0, 1/5, 1/7), ×4, 26 cm⁻¹, 2.6 km/s, 6.8 ps, 2.4%; branch 2 at q = (0, 0, 1/7), ×2, 11 cm⁻¹, 1.8 km/s, 24 ps, 2.3%; branch 1 at q = (1/9, 1/5, 0), ×4, 14 cm⁻¹, 1.7 km/s, 15 ps, 2.1%; branch 2 at q = (0, 1/5, 0), ×2, 12 cm⁻¹, 1.9 km/s, 18 ps, 2.0%; branch 3 at q = (1/9, 1/5, 0), ×4, 25 cm⁻¹, 2.7 km/s, 5.0 ps, 1.8%; branch 3 at q = (0, 1/5, 0), ×2, 18 cm⁻¹, 2.7 km/s, 7.7 ps, 1.8%. The modes nearest Γ also stand for the longer waves that the mesh misses, so their shares, and those of the lowest frequencies, depend on the mesh.", "It would be 10% higher without four-phonon scattering, the same with one isotope of each element, and the same by relaxation times. Tunnelling between modes gives 40% of it, or 0.21 W/(m K), which is left out of the shares of the heat above. Our own correction for the longest sound waves, which phono3py's mesh samples poorly, gives 9% of the conductivity. In grains of 100 nm, whose walls scatter every phonon, it is 0.48 W/(m K), or 92% as much. That includes 0.21 W/(m K) of tunnelling, which was calculated again with the walls' scattering added to the modes' widths. Of the heat in those grains, tunnelling aside, half is carried below 27 cm⁻¹ and nine tenths below 73, and the lowest three branches carry 73%. With tunnelling, the conductivity within such a grain is 0.44 W/(m K) along a, 0.54 along b and 0.46 along c. Tunnelling isn't calculated again for the mean values without four-phonon scattering and with one isotope of each element, but is held at 0.21 W/(m K).", "By the fitted force constants, the lowest optical mode at Γ is 40 cm⁻¹, with 94% of its kinetic energy on Br (80% on Br3 and 12% on Br4); and the lowest mode of the waves that double the cell, at q = (0, 0, 1/2), is 25 cm⁻¹, moving the atoms mostly along a, with 69% of its kinetic energy on Br (26% on Br3 and 20% on Br4) and 30% on Ga (17% on Ga1 and 13% on Ga2). Under 40 cm⁻¹ the fit can be off by tens of cm⁻¹, and can hide a weak instability. A mode can be low because its atoms are heavy, so these shares needn't show which atom is held most loosely.", "At 300 K its phonons are strongly damped. Heat then also shifts their frequencies, which is left out, and can change the value by a third or more.", "A separate calculation of its harmonic spectrum, by frozen waves, found no imaginary mode at its own wavevectors."]}, "run_times": {"this_property": ["Drawing of randomly displaced supercells: 2 s on 4 vCPUs (AMD EPYC).", "r²SCAN+rVV10 single point, 74 runs: from 5 s (60 atoms, 2 k-points) to 23 s (100 atoms, 6 k-points) on 16 vCPUs, summing to 14 min.", "r²SCAN DFPT permittivity and Born charges with their ground state (20 atoms, 24 k-points, further k-points of its own for the field's response): 26 s on 16 vCPUs (AMD EPYC).", "phono3py and FourPhonon, phonon Boltzmann transport with three-phonon scattering and randomly sampled four-phonon processes, after a fit of force constants to given forces (20 atoms, 315 three-phonon q-points): 6.9 min on 16 vCPUs (AMD EPYC).", "Together these used 5.7 vCPU-hours."]}}